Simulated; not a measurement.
{"formula": "Tb(NO3)3", "space_group": "P2_1/c", "property": "band gap under pressure", "method": {"name": "r²SCAN+rVV10, from cells of slightly less and more volume with the shape and atoms relaxed, at 0 K", "program": "our DFT code", "known_error": "In our tests of r²SCAN on nine mostly stiff crystals without moments, the gap's dE/d ln V was on average 1.0 eV from the measured one and its dE/dP 7 meV per GPa, though a soft crystal's error per GPa can be many times that; none of those tests used our PAW files with 4f in the core."}, "notes": ["Its molecules, chains or layers are only weakly bound to one another, so the modulus, and any slope per GPa, is rough.", "With 4f held in the core, the band edges are those of the other electrons, and the real crystal may have a 4f level between them.", "The remaining notes are on the crystal's structure and ground state.", "Tb is calculated as trivalent, with its 4f electrons held in the core, so their moment and levels are left out. Its PAW file is pslibrary's, regenerated with an added f projector that was set by agreement with VASP.", "Tb's filled 4f level can really lie above the anions' bands, and narrow the gap greatly.", "The gap in r²SCAN+rVV10 is usually too narrow, unless a real 4f level lies inside it."], "caution": "Some of these results are doubtful; see the notes after them.", "values": {"gap_slope_with_pressure_meV_per_GPa": -2.3, "gap_slope_with_log_volume_eV": 0.06, "least_direct_gap_slope_with_log_volume_eV": 0.06, "hydrostatic_bulk_modulus_GPa": 25.7}, "structure": {"cell": {"a": 10.869, "b": 6.116, "c": 9.584, "beta": 93.12}, "sites": [["Tb", "4e", 0.2381, 0.1782, 0.2109], ["N", "4e", 0.0073, 0.1118, 0.6715], ["N", "4e", 0.2897, 0.7291, 0.1944], ["N", "4e", 0.3845, 0.2144, 0.9689], ["O", "4e", 0.0471, 0.2364, 0.5805], ["O", "4e", 0.0778, 0.0698, 0.777], ["O", "4e", 0.0978, 0.5345, 0.8422], ["O", "4e", 0.2224, 0.6788, 0.601], ["O", "4e", 0.2655, 0.2299, 0.9564], ["O", "4e", 0.3148, 0.5317, 0.1864], ["O", "4e", 0.3327, 0.6585, 0.7944], ["O", "4e", 0.4296, 0.1546, 0.0841], ["O", "4e", 0.4432, 0.2391, 0.3677]], "relaxed_in": "r²SCAN+rVV10", "starting_structure": "a calculated one from the Materials Project"}, "ground_state": {"method": "r²SCAN+rVV10", "program": "our DFT code", "energy_above_hull_meV_per_atom": 0, "band_gap_eV": 3.89, "magnetic_order_without_4f_moments": "none"}, "notes_on_the_results": {"notes": ["With 2% less and more volume (steps of 0.02 in ln V), and the shape and atoms relaxed, the pressure changes by +0.55 and −0.48 GPa, which is a bulk modulus of 25.7 GPa. Each 1% of volume changes a by 0.35%, b by 0.18% and c by 0.45%, and the angles too.", "The r²SCAN+rVV10 gap changes by 0 meV when squeezed and by +2 meV when stretched, so dE/d ln V is 0.06 eV and dE/dP is −2.3 meV per GPa. The two sides differ, so that slope is rough.", "The gap stays direct, so the least direct gap has nearly the same slope.", "A slope of under 1 eV in the volume is within the method's error, so even its sign is unsure."]}, "run_times": {"this_property": ["Our DFT code, r²SCAN+rVV10 relaxation in a fixed cell, 9 runs (52 atoms, 60 k-points): from 28 s (1 step) to 91 s (8 steps) on 16 vCPUs, summing to 7.8 min.", "Our DFT code, r²SCAN+rVV10 single point with band energies, 3 runs (52 atoms, 18 k-points, bands at 26 k-points): 16 to 54 s each on 16 vCPUs (Intel Xeon), summing to 1.7 min.", "Together these used 2.5 vCPU-hours."]}}